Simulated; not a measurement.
{"material": "Cu(001) on SrO-ended SrTiO₃(001) (cubic perovskite structure)", "family": "metal films on oxides and halides", "design": {"metal": "Cu(001)", "substrate": "SrTiO3(001):SrO"}, "interface": "Cu(001) on SrO-ended SrTiO₃(001) (cubic perovskite structure)", "metal_structure": "fcc", "model": "A clean film on a clean face, at 0 K. It is strained to a common cell with at least six of its atoms to a layer, and never to a smaller one or a multiple of that, even where the two lattices match, so it usually meets the face at many different sites. The work of adhesion is the work to part them, or twice the metal's surface energy if that is less. The contact angle follows from it by the Young–Dupré equation.", "method": "r²SCAN+rVV10 with PAW at 450 eV, in the DFT code. The learned potential PET-MAD searched for the face's reconstruction and the film's placing, and DFT relaxed the lowest that it found, with the ceramic's lower half held and the film's outer layers rigid. There is no dipole correction. Each material's crystal and surface energy, and an insulator's band edges, were calculated once beforehand, and aren't among this design's timed runs.", "check_against_measurements": {"summary": "The work of adhesion was compared with published wetting, mostly read at second hand (Harding 1970, Ogino 1973, Li 1992, Gladkikh 2015, and others). Nearly all is of liquid drops, whose works were divided by 0.78, the median ratio of the liquids' measured tensions to the calculated surface energies. On 46 pairs, changes were 0.73 J/m² off, against 0.84 for predicting none, but changes of substrate alone were no better than predicting none, and Fe, Co and Ni on silica came out about 1 J/m² too low. So the least change is supported only for a change of metal. A single contact angle, fitted to all pairs, does better, at 0.60. Pairs that reacted in the laboratory were left out, though some are allowed here, such as Ti on MgO. The angle was not scored, and the height and the barrier are unchecked. Three pairs that were found later, on Y₂O₃ and BaTiO₃, were missed by 0.4 to 0.6 J/m², and leave those figures nearly as they are. Only 16 of the listed crystals were compared, so the rest are unchecked, as are films of Sb, Bi and compounds.", "properties": {"work of adhesion": {"bar": "missed, with an error in a change of 0.73 J/m² where at most 0.45 was allowed, and 73% of signs right where 80% were needed", "least_change_taken_as_resolved": "0.8 J/m²"}}, "failed": {"a work of adhesion's change between two substrates": "an error in a change of 0.68 J/m², against a bar of 0.45 and 0.60 for predicting no change"}}, "known_limit": "The work to part is the strained film's, while the metal's surface energy is the unstrained one. The contact angle, the cap on the work of adhesion and any interface energy therefore mix the two, and may be biased where the strain changes the film's area by over 5%, as it does in this cell. The size of that bias wasn't calculated.", "warnings": ["A barrier below about 1 eV may be no barrier at all, since r²SCAN's Fermi level stops near its own conduction edge, which lies up to 0.8 eV below HSE06's.", "There is no Hubbard U, and no spin unless the metal is a magnet, so electrons that pass to the oxide's cations are poorly described."], "work_of_adhesion_J_per_m2": 0.97, "work_to_part_J_per_m2": 0.97, "work_to_part_before_sides_relax_J_per_m2": 1.6, "work_to_part_by_PET_MAD_J_per_m2": 0.64, "contact_angle_degrees": 121, "metal_surface_energy_J_per_m2": 2.02, "ceramic_surface_energy_mean_of_both_faces_J_per_m2": 1.43, "first_layer_above_highest_ceramic_atom_angstrom": 2.37, "first_layer_to_nearest_ceramic_atom": {"Cu–Sr": {"least_angstrom": 2.89, "mean_angstrom": 3.12}, "Cu–O": {"least_angstrom": 2.0, "mean_angstrom": 2.85}, "Cu–Ti": {"least_angstrom": 3.93, "mean_angstrom": 4.6}}, "area_angstrom2": 60.7, "film_principal_strains": [0.0318, 0.0318], "angle_as_laid_between_film_shortest_in_plane_bond_and_face_shortest_repeat_degrees": 0.0, "k_mesh": [3, 3, 1], "electron_barrier_with_HSE06_edges_eV": 0.55, "ceramic_HSE06_gap_on_its_mesh_eV": 3.36, "barrier_range_over_the_middle_atoms_eV": 0.09, "barrier_definition": "The bulk's HSE06 conduction edge, lined up on the electrostatic potential at the slab's middle atoms, less the slab's r²SCAN+rVV10 Fermi level. The range is the span of those atoms' line-ups. That span is between single sites of a thin, relaxed slab, and isn't the mean's error. In 101 test designs the innermost atoms alone moved the mean by at most about 0.25 eV.", "bulk_HSE06_and_r2SCAN_edges_seconds_on_16_CPUs": 19, "structure_relaxed_by_PET_MAD": {"cell_angstrom": [[7.794, 0.0, 0.0], [0.0, 7.794, 0.0], [0.0, 0.0, 28.432]], "elements": ["Sr", "Sr", "Sr", "Sr", "O", "O", "O", "O", "Ti", "Ti", "Ti", "Ti", "O", "O", "O", "O", "O", "O", "O", "O", "Sr", "Sr", "Sr", "Sr", "O", "O", "O", "O", "Ti", "Ti", "Ti", "Ti", "O", "O", "O", "O", "O", "O", "O", "O", "Sr", "Sr", "Sr", "Sr", "O", "O", "O", "O", "Ti", "Ti", "Ti", "Ti", "O", "O", "O", "O", "O", "O", "O", "O", "Cu", "Cu", "Cu", "Cu", "Cu", "Cu", "Cu", "Cu", "Cu", "Cu", "Cu", "Cu", "Cu", "Cu", "Cu", "Cu", "Cu", "Cu", "Cu", "Cu", "Cu", "Cu", "Cu", "Cu", "Cu", "Cu", "Cu", "Cu", "Cu", "Cu", "Cu", "Cu", "Cu", "Cu", "Cu", "Cu"], "positions_angstrom": [[-0.005, 7.795, 15.086], [-0.003, 3.897, 15.016], [3.895, 7.792, 15.135], [3.891, 3.897, 15.086], [1.872, 5.768, 15.278], [1.871, 2.028, 15.278], [5.921, 5.774, 15.278], [5.923, 2.022, 15.279], [1.943, 5.845, 13.33], [1.944, 1.949, 13.33], [5.843, 5.845, 13.33], [5.843, 1.95, 13.33], [-0.001, 5.858, 13.25], [-0.002, 1.935, 13.249], [3.896, 5.854, 13.365], [3.896, 1.94, 13.366], [1.96, 7.794, 13.367], [1.955, 3.897, 13.25], [5.832, 7.794, 13.361], [5.835, 3.897, 13.254], [-0.0, 0.0, 11.296], [-0.002, 3.897, 11.291], [3.897, 0.001, 11.296], [3.896, 3.897, 11.294], [1.972, 5.87, 11.354], [1.972, 1.923, 11.353], [5.821, 5.867, 11.353], [5.82, 1.926, 11.353], [1.948, 5.846, 9.406], [1.948, 1.949, 9.406], [5.846, 5.846, 9.406], [5.846, 1.949, 9.406], [0.0, 5.846, 9.406], [0.0, 1.949, 9.406], [3.897, 5.846, 9.406], [3.897, 1.949, 9.406], [1.948, 0.0, 9.406], [1.948, 3.897, 9.406], [5.846, 0.0, 9.406], [5.846, 3.897, 9.406], [0.014, 0.015, 7.338], [0.014, 3.912, 7.338], [3.911, 0.015, 7.338], [3.911, 3.912, 7.338], [1.937, 5.836, 7.431], [1.937, 1.939, 7.431], [5.834, 5.836, 7.431], [5.834, 1.939, 7.431], [1.996, 5.894, 5.595], [1.996, 1.997, 5.595], [5.893, 5.894, 5.595], [5.893, 1.997, 5.595], [7.748, 5.808, 5.501], [7.748, 1.911, 5.501], [3.851, 5.808, 5.501], [3.851, 1.911, 5.501], [1.906, 7.754, 5.5], [1.906, 3.857, 5.5], [5.803, 7.754, 5.5], [5.803, 3.857, 5.5], [9.367, 5.482, 17.25], [9.372, 2.317, 17.25], [9.032, 7.798, 17.978], [6.213, 5.478, 17.248], [6.208, 2.323, 17.248], [6.522, 7.799, 17.974], [11.687, 5.162, 17.972], [11.686, 2.65, 17.977], [11.674, 7.804, 18.064], [10.309, 6.429, 19.484], [10.086, 3.906, 19.291], [10.307, 1.378, 19.485], [7.778, 6.196, 19.289], [7.792, 3.899, 18.482], [7.778, 1.605, 19.292], [5.252, 6.433, 19.486], [5.496, 3.906, 19.288], [5.255, 1.375, 19.487], [9.079, 5.204, 21.151], [9.079, 2.606, 21.151], [9.079, 7.802, 21.151], [6.481, 5.204, 21.151], [6.481, 2.606, 21.151], [6.481, 7.802, 21.151], [11.677, 5.204, 21.151], [11.677, 2.606, 21.151], [11.677, 7.802, 21.151], [10.378, 6.503, 22.932], [10.378, 3.905, 22.932], [10.378, 1.307, 22.932], [7.78, 6.503, 22.932], [7.78, 3.905, 22.932], [7.78, 1.307, 22.932], [5.182, 6.503, 22.932], [5.182, 3.905, 22.932], [5.182, 1.307, 22.932]]}, "structure_relaxed_by_DFT": {"cell_angstrom": [[7.794, 0.0, 0.0], [0.0, 7.794, 0.0], [0.0, 0.0, 28.432]], "elements": ["Sr", "Sr", "Sr", "Sr", "O", "O", "O", "O", "Ti", "Ti", "Ti", "Ti", "O", "O", "O", "O", "O", "O", "O", "O", "Sr", "Sr", "Sr", "Sr", "O", "O", "O", "O", "Ti", "Ti", "Ti", "Ti", "O", "O", "O", "O", "O", "O", "O", "O", "Sr", "Sr", "Sr", "Sr", "O", "O", "O", "O", "Ti", "Ti", "Ti", "Ti", "O", "O", "O", "O", "O", "O", "O", "O", "Cu", "Cu", "Cu", "Cu", "Cu", "Cu", "Cu", "Cu", "Cu", "Cu", "Cu", "Cu", "Cu", "Cu", "Cu", "Cu", "Cu", "Cu", "Cu", "Cu", "Cu", "Cu", "Cu", "Cu", "Cu", "Cu", "Cu", "Cu", "Cu", "Cu", "Cu", "Cu", "Cu", "Cu", "Cu", "Cu"], "positions_angstrom": [[-0.003, 7.794, 15.063], [-0.004, 3.897, 14.993], [3.895, 7.794, 15.104], [3.894, 3.897, 15.063], [1.866, 5.767, 15.251], [1.866, 2.028, 15.251], [5.92, 5.768, 15.251], [5.921, 2.027, 15.251], [1.944, 5.843, 13.315], [1.943, 1.951, 13.315], [5.846, 5.843, 13.314], [5.846, 1.951, 13.314], [-0.003, 5.856, 13.23], [-0.003, 1.938, 13.229], [3.894, 5.855, 13.338], [3.894, 1.939, 13.338], [1.955, 7.794, 13.338], [1.956, 3.897, 13.229], [5.833, 7.794, 13.338], [5.832, 3.897, 13.229], [-0.001, -0.0, 11.29], [-0.001, 3.897, 11.285], [3.896, -0.0, 11.292], [3.896, 3.897, 11.29], [1.968, 5.867, 11.334], [1.968, 1.927, 11.334], [5.822, 5.867, 11.334], [5.822, 1.927, 11.334], [1.948, 5.846, 9.406], [1.948, 1.949, 9.406], [5.846, 5.846, 9.406], [5.846, 1.949, 9.406], [0.0, 5.846, 9.406], [0.0, 1.949, 9.406], [3.897, 5.846, 9.406], [3.897, 1.949, 9.406], [1.948, 0.0, 9.406], [1.948, 3.897, 9.406], [5.846, 0.0, 9.406], [5.846, 3.897, 9.406], [0.014, 0.015, 7.338], [0.014, 3.912, 7.338], [3.911, 0.015, 7.338], [3.911, 3.912, 7.338], [1.937, 5.836, 7.431], [1.937, 1.939, 7.431], [5.834, 5.836, 7.431], [5.834, 1.939, 7.431], [1.996, 5.894, 5.595], [1.996, 1.997, 5.595], [5.893, 5.894, 5.595], [5.893, 1.997, 5.595], [7.748, 5.808, 5.501], [7.748, 1.911, 5.501], [3.851, 5.808, 5.501], [3.851, 1.911, 5.501], [1.906, 7.754, 5.5], [1.906, 3.857, 5.5], [5.803, 7.754, 5.5], [5.803, 3.857, 5.5], [9.382, 5.496, 17.216], [9.383, 2.302, 17.216], [9.029, 7.797, 17.923], [6.189, 5.495, 17.217], [6.188, 2.304, 17.217], [6.536, 7.797, 17.922], [11.681, 5.149, 17.922], [11.681, 2.656, 17.923], [11.679, 7.8, 17.998], [10.321, 6.44, 19.421], [10.068, 3.902, 19.214], [10.32, 1.364, 19.421], [7.783, 6.182, 19.211], [7.786, 3.898, 18.374], [7.783, 1.616, 19.214], [5.245, 6.44, 19.42], [5.502, 3.902, 19.211], [5.246, 1.364, 19.42], [9.082, 5.202, 21.055], [9.082, 2.604, 21.055], [9.082, 7.8, 21.055], [6.484, 5.202, 21.055], [6.484, 2.604, 21.055], [6.484, 7.8, 21.055], [11.68, 5.202, 21.055], [11.68, 2.604, 21.055], [11.68, 7.8, 21.055], [10.381, 6.501, 22.835], [10.381, 3.903, 22.835], [10.381, 1.305, 22.835], [7.783, 6.501, 22.835], [7.783, 3.903, 22.835], [7.783, 1.305, 22.835], [5.185, 6.501, 22.835], [5.185, 3.903, 22.835], [5.185, 1.305, 22.835]]}, "run_times": ["search of a film's placings with PET-MAD (96 atoms): 62 s on 16 vCPUs (AMD EPYC).", "r²SCAN+rVV10 relaxation of a slab, 5 runs (36 to 96 atoms): 28 to 219 s each on 16 vCPUs (AMD EPYC).", "r²SCAN+rVV10 levels of a slab (96 atoms): 59 s on 16 vCPUs (AMD EPYC)."]}